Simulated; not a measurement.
{"formula": "BaMoO4", "space_group": "I4_1/a", "property": "relaxed structure and ground state", "method": {"name": "rVV10", "program": "VASP 6.6.1", "in_general": "The crystal is relaxed with density functional theory in VASP, a plane-wave PAW code, using rVV10, a nonlocal van der Waals functional, with spin. DFT starts from a learned potential's guess (PET-MAD or PET-OMat) where that lies near the starting structure, and from the starting structure too where the guess goes far. A few collinear magnetic orders are tried wherever a moment survives, and the relaxation keeps the starting symmetry unless such an order lowers it. All this is at 0 K, for perfectly ordered crystals, without zero-point energy, spin–orbit coupling or a Hubbard U. VASP gives the energies, forces and stresses, and our own optimiser moves the atoms and the cell, with the stress corrected for the finite cutoff."}, "structure": {"origin_choice": 2, "cell": {"a": 5.631, "c": 12.801}, "sites": [["Ba", "4a", 0, 0.25, 0.125], ["Mo", "4b", 0, 0.25, 0.625], ["O", "16f", 0.1232, 0.0159, 0.7032]], "relaxed_in": "rVV10", "starting_structure": "a measured one from the Crystallography Open Database", "before_relaxation": {"space_group": "I4_1/a", "origin_choice": 2, "cell": {"a": 5.585, "c": 12.829}, "sites": [["Ba", "4a", 0, 0.25, 0.125], ["Mo", "4b", 0, 0.25, 0.625], ["O", "16f", 0.1146, 0.0217, 0.7]]}}, "values": {"volume_Å3_per_atom": 16.92, "density_g_per_cm3": 4.86, "formation_energy_eV_per_atom": -2.761, "band_gap_eV": 3.87, "least_direct_gap_eV": 3.87, "magnetic_order": "none"}, "measured": ["Measured at 298 K: a = 5.585 Å and c = 12.829 Å (Nogueira et al., Journal of Applied Crystallography, 2013; COD 2300459). The relaxed volume is 1.4% larger. In the measured cell, the relaxed fractional coordinates put every atom within 0.08 Å of its measured place."], "notes_on_the_results": {"notes": ["Relaxed BaMoO₄: space group I4_1/a, 12 atoms in the primitive cell, 16.92 Å³ per atom, 4.86 g/cm³", "Neighbours: Ba has 8 O (4 at 2.75 and 4 at 2.78 Å) [BaO₈ triangular dodecahedron]. Mo has 4 O at 1.80 Å [MoO₄ tetrahedron]. O has 1 Mo at 1.80 Å and 2 Ba at 2.75 and 2.78 Å. The shortest Ba–Mo distance is 3.98 Å.", "Formation energy: −2.761 eV per atom, from bcc Ba (space group Im-3m), bcc Mo (space group Im-3m) and O₂ molecules.", "Magnetism: no moments survive from a start with parallel spins.", "Band gap (rVV10): 3.87 eV, direct, at Γ."]}, "run_times": {"this_calculation": ["VASP, rVV10 single point, 2 runs (12 atoms): 60 s (32 k-points, spin-polarised, light settings) and 1.7 min (128 k-points) on 16 vCPUs (AMD EPYC).", "The learned potential PET-OMat, finite-difference Hessian to precondition DFT's relaxation (12 atoms): 8 s on 4 vCPUs (AMD EPYC).", "VASP, rVV10 relaxation (12 atoms, 32 k-points, 3 steps): 98 s on 16 vCPUs (AMD EPYC).", "VASP, rVV10 single point with band energies (12 atoms, 4×4×4 k-mesh, bands at 47 k-points): 81 s on 16 vCPUs (Intel Xeon).", "Together these used 91 vCPU-minutes."]}}